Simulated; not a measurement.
{"formula": "CdF2", "space_group": "Fm-3m", "property": "relaxed structure and ground state", "method": {"name": "r²SCANh", "program": "dft", "in_general": "The crystal is relaxed with density functional theory in a plane-wave PAW code, using r²SCANh, a hybrid of r²SCAN with a tenth of exact exchange, with spin. DFT starts from a learned potential's guess (PET-MAD or PET-OMat) where that lies near the starting structure, and from the starting structure too where the guess goes far. A few collinear magnetic orders are tried wherever a moment survives, and the relaxation keeps the starting symmetry unless such an order lowers it. All this is at 0 K, for perfectly ordered crystals, without zero-point energy, spin–orbit coupling, a Hubbard U or long-range dispersion forces. Here r²SCAN relaxes each crystal first and searches its magnetic orders. r²SCANh then relaxes it again on a coarser k-mesh, and its energy is corrected to the usual mesh by the change that r²SCAN shows between the two. That leaves an error of about 2 meV per atom in an insulator, and up to 20 in a metal. Where both functionals give a crystal no moments and a gap of over 0.15 eV, and r²SCAN shows that the coarser mesh displaces its structure, that is corrected in the same way."}, "structure": {"cell": {"a": 5.376}, "sites": [["Cd", "4a", 0, 0, 0], ["F", "8c", 0.25, 0.25, 0.25]], "relaxed_in": "r²SCANh", "starting_structure": "a measured one from the Crystallography Open Database", "before_relaxation": {"space_group": "Fm-3m", "cell": {"a": 5.388}, "sites": [["Cd", "4a", 0, 0, 0], ["F", "8c", 0.25, 0.25, 0.25]]}}, "values": {"volume_Å3_per_atom": 12.95, "density_g_per_cm3": 6.43, "formation_energy_eV_per_atom": -2.527, "band_gap_eV": 4.86, "least_direct_gap_eV": 5.39, "magnetic_order": "none"}, "measured": ["Measured at an unlisted temperature: a = 5.388 Å (Wyckoff, Crystal Structures, volume 1, 1963; COD 9009006). The relaxed volume is 0.7% smaller."], "notes_on_the_results": {"notes": ["Relaxed CdF₂: space group Fm-3m, 3 atoms in the primitive cell, 12.95 Å³ per atom, 6.43 g/cm³", "Neighbours: Cd has 8 F at 2.33 Å [CdF₈ cube]. F has 4 Cd at 2.33 Å. The shortest Cd–Cd distance is 3.80 Å.", "Formation energy: −2.527 eV per atom, from hcp Cd (space group P6_3/mmc) and F₂ molecules.", "Magnetism: no moments.", "r²SCAN had relaxed the crystal to 13.04 Å³ per atom.", "Band gap (r²SCANh): 4.86 eV, indirect, from W to Γ. The least direct gap is 5.39 eV, at Γ. On this structure r²SCAN's gap is 3.82 eV, and its least direct gap is 4.32 eV."]}, "run_times": {"this_calculation": ["r²SCAN single point, 4 runs (3 atoms): from 1 s to 4 s (both of those: 1,024 k-points) on 4 vCPUs (Intel Xeon), summing to 9 s.", "r²SCAN relaxation (3 atoms, 6×6×6 k-mesh, 3 steps): 2 s on 4 vCPUs (Intel Xeon).", "r²SCANh relaxation (3 atoms, 4×4×4 k-mesh, 3 steps): 15 s on 16 vCPUs (Intel Xeon).", "r²SCAN single point with band energies, 2 runs (3 atoms, 6×6×6 k-mesh): 1 s (bands at 15 k-points) and 2 s (bands at 68 k-points) on 4 vCPUs (Intel Xeon).", "r²SCANh single point with band energies (3 atoms, 5×5×5 k-mesh, bands at 1 k-point): 7 s on 16 vCPUs (Intel Xeon).", "Together these used 6.8 vCPU-minutes."]}}